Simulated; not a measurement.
{"material": "amorphous SiO₂/largely crystalline HfO₂ with an oxide layer of Sc, at 3.6×10¹⁴ cations/cm²", "family": "thinner and thicker dipole layers between amorphous silica and largely crystalline hafnia", "design": {"dopant": "Sc", "codopant": null, "share": 50, "cations": 4}, "added_cations_1e14_per_cm2": {"Sc": 3.63}, "method": "Learned potentials made this structure. NEP89 quenched the two films, and PET-MAD relaxed them, and then, with every mass set to 25 u, melted the middle of the stack at 5000 K, held it at 3200 K for 4.5 ps, cooled it to 1400 K in 9 ps and then to 100 K, and relaxed it. r²SCAN at 500 eV (PAW, Γ point, dipole correction) then relaxed it for up to 12 steps, towards 0.12 eV/Å. Atoms tagged 0 stayed where the potentials put them, and those tagged 2 moved as one body. The undoped stacks' and crystalline oxides' values were calculated beforehand in the DFT code, with the same PAW files. A threshold shift is the vacuum step of a blank, which is the same stack with a layer of HfO₂, less this stack's. The blank's layer has as many cations as this one. What HSE06 adds to the blank is taken from a blank with eight. No cell was tested for whether bonds still join the silica to the hafnia.", "check_against_measurements": "At this dose the method failed its check. With La, Al and Y, mean shifts from the blank were 0.165 V off, where predicting no shift gives 0.166, though the three came out in the measured order. From the stack with no layer, which wasn't the check's zero, they were 0.05 V off. The measured values were interpolated or scaled from other doses, and the other elements and quantities are unchecked at this one. Measured with Sc alone, in other stacks: −0.05 V for a whole film of its oxide, with fixed charge taken out (Adachi et al., ECS Transactions 11(4), 157, 2007).", "limits": "There is no silicon channel, gate metal or fixed charge, and the layer was put at the interface by hand. The potentials have no explicit long-range electrostatics. PET-MAD's energies favour large dipoles more than r²SCAN's do, so it probably exaggerates differences between layers. The slab's free faces can set its gap. The melt's height is fixed by an assumed volume for each oxide, which the added thickness mostly repeats.", "note": "This is one small glass. Its step scatters from glass to glass by 0.6 to 1.2 V, depending on the layer, so only the mean of many is a prediction. A state's shares are as the DFT code divides it among the atoms, and another division would give other shares.", "zero_of_the_shifts": "The blank only adds HfO₂ to HfO₂, which should shift nothing, yet its vacuum step lies 0.21 ± 0.05 V from that of the stack with no layer, for an unknown cause. So the zero of these shifts is unsure by about that much, and those from the blank were mostly more negative than the measured ones. This layer's mean shift is negative from the blank and positive from the stack with no layer, so the calculation doesn't show which way it moves a threshold.", "threshold_shift_of_all_cells_V": {"mean": -0.007, "standard_error": 0.067, "cells": 128, "mean_from_the_stack_with_no_layer": 0.206}, "r2SCAN": {"vacuum_step_hafnia_less_silica_eV": -1.306, "slab_gap_eV": 4.111, "highest_filled_state_shares": {"Si": 0.0, "O": 0.95, "Hf": 0.04, "Sc": 0.01}, "lowest_empty_state_shares": {"Si": 0.0, "O": 0.43, "Hf": 0.54, "Sc": 0.02}, "threshold_shift_V": 0.704, "largest_force_left_eV_per_angstrom": 0.103, "dopants": {"Sc": {"effective_coordination_number": 4.39, "oxygen_bond_angstrom": 2.043, "share_of_its_oxygens_on_Si": 0.41, "share_of_its_oxygens_on_Hf": 0.88}}, "Si_O_Si_bridges": 43, "oxygens_on_one_Si": 10, "O_O_bonds": 0}, "structure_from_the_learned_potentials": {"cell_angstrom": [10.5, 10.5, 28.0], "elements": "Si Si O O O O O Si O O Si O O O Si O O O Si O O Si Si O O O O Si O O O O Si O Si O Si O Si O O O O O Si O Si Si Si O O Si Si O O O O O O Si O O O O O Si O Si Si O Si O O O O Hf O Hf Hf Hf O O O O O O Hf Hf Hf O O O Hf Hf Hf O O O O O Hf O O O O Hf Hf O O Hf O Hf O O O Hf Hf O O O Hf Hf O O Hf O Hf Hf O Hf O Hf O O O O O O O O O O O O Sc Sc O O Sc O O O Sc O", "tags": "0001110101000000110010010001101100011110110111111000000001011011000101102221221221121121121221121121222211112222121212121211112221221111111122221111111111", "positions_angstrom": [[7.484, 8.54, 6.396], [7.099, 0.85, 6.385], [1.597, 6.34, 6.054], [5.286, 3.93, 12.287], [9.519, 5.586, 10.313], [8.393, 10.071, 11.921], [4.735, 9.194, 9.063], [2.265, 8.921, 11.882], [6.748, 2.186, 5.518], [9.933, 8.802, 14.469], [2.865, 2.581, 6.521], [6.34, 3.605, 7.629], [8.898, 7.745, 6.443], [1.711, 3.65, 6.084], [1.023, 4.974, 6.696], [5.766, 0.5, 7.285], [2.301, 4.955, 12.767], [7.407, 5.651, 11.957], [5.43, 6.338, 6.16], [4.28, 2.982, 5.881], [6.296, 4.696, 9.934], [6.027, 9.98, 8.535], [9.657, 0.68, 8.215], [7.552, 2.953, 11.576], [5.428, 6.012, 7.775], [2.886, 7.628, 8.011], [1.308, 4.886, 8.298], [1.923, 4.682, 11.218], [1.507, 6.109, 10.563], [9.919, 5.189, 6.504], [6.857, 10.349, 9.919], [2.827, 7.569, 12.583], [6.574, 5.019, 8.412], [10.076, 2.051, 9.009], [5.82, 3.424, 6.088], [1.881, 1.628, 10.188], [8.233, 9.521, 10.398], [3.225, 2.443, 13.32], [2.53, 6.362, 13.563], [6.456, 7.503, 5.73], [4.373, 1.962, 10.717], [0.628, 3.717, 10.99], [7.07, 8.876, 7.944], [3.172, 10.112, 12.439], [6.665, 4.281, 11.457], [8.18, 7.889, 10.556], [10.036, 7.218, 14.103], [4.516, 2.481, 12.308], [8.639, 6.513, 11.324], [3.097, 2.569, 8.121], [2.08, 8.963, 5.925], [1.762, 10.338, 6.755], [2.645, 7.499, 6.406], [8.332, 1.097, 7.405], [2.472, 10.2, 8.199], [7.482, 9.965, 5.585], [10.321, 6.966, 8.454], [2.477, 8.71, 10.323], [4.007, 6.961, 5.717], [0.411, 5.82, 9.415], [5.386, 1.295, 13.083], [2.395, 1.121, 6.0], [9.379, 10.013, 9.336], [3.104, 4.033, 10.352], [0.201, 0.15, 7.085], [9.241, 6.435, 7.333], [7.943, 5.784, 8.025], [0.381, 2.181, 10.46], [3.154, 8.936, 8.933], [9.506, 6.885, 12.649], [3.159, 2.513, 9.748], [5.884, 4.93, 5.432], [5.674, 4.21, 20.551], [5.676, 7.71, 20.545], [8.201, 0.717, 20.746], [5.905, 0.885, 18.291], [8.198, 7.715, 20.742], [4.417, 0.71, 22.129], [3.099, 4.079, 18.17], [9.667, 4.212, 22.141], [2.947, 7.707, 20.736], [7.373, 10.092, 18.822], [10.009, 5.548, 17.89], [0.427, 0.723, 20.547], [3.645, 6.27, 14.695], [9.654, 2.325, 18.166], [4.419, 4.208, 22.134], [8.601, 2.146, 15.904], [3.534, 0.436, 14.154], [5.707, 2.462, 22.508], [0.585, 0.029, 17.666], [0.423, 4.21, 20.558], [9.667, 7.713, 22.129], [4.846, 7.56, 15.636], [9.066, 4.095, 18.769], [3.268, 2.456, 22.563], [2.22, 9.475, 19.022], [7.253, 2.589, 19.029], [0.459, 9.465, 22.492], [4.329, 10.423, 17.854], [1.836, 9.461, 21.024], [0.425, 7.709, 20.547], [2.951, 0.713, 20.738], [3.268, 9.458, 22.55], [2.2, 5.792, 18.882], [2.525, 0.751, 17.96], [6.184, 3.839, 17.731], [1.071, 6.598, 14.304], [8.518, 5.968, 22.562], [9.671, 0.714, 22.132], [5.678, 0.72, 20.549], [1.831, 2.46, 21.037], [0.707, 9.164, 12.153], [5.707, 9.461, 22.496], [6.699, 7.02, 15.887], [7.083, 5.963, 21.034], [10.215, 0.068, 13.138], [8.199, 4.214, 20.754], [6.528, 2.03, 16.627], [3.269, 5.963, 22.56], [8.193, 6.562, 17.065], [7.086, 9.465, 21.033], [1.994, 2.458, 18.883], [8.519, 1.252, 14.064], [9.318, 0.456, 18.636], [4.661, 4.967, 17.3], [4.416, 7.708, 22.124], [1.831, 5.958, 21.036], [8.52, 9.464, 22.56], [2.641, 7.692, 18.379], [0.458, 5.965, 22.508], [7.083, 2.464, 21.039], [4.287, 7.7, 17.456], [10.224, 1.418, 11.687], [9.014, 8.233, 17.587], [4.606, 2.614, 18.399], [1.332, 7.663, 16.867], [2.052, 4.194, 16.453], [1.316, 0.685, 14.158], [2.826, 1.363, 16.041], [8.519, 2.463, 22.568], [5.707, 5.962, 22.501], [0.459, 2.46, 22.511], [2.948, 4.209, 20.751], [0.772, 5.749, 16.39], [7.349, 1.248, 12.465], [4.448, 9.354, 14.924], [7.374, 5.513, 18.735], [1.659, 2.66, 14.966], [9.453, 6.396, 15.394], [10.308, 3.004, 15.354], [8.858, 0.333, 16.665], [10.299, 9.121, 16.483], [8.06, 4.102, 16.819]]}, "structure_after_r2SCAN": {"cell_angstrom": [10.5, 10.5, 28.0], "elements": "Si Si O O O O O Si O O Si O O O Si O O O Si O O Si Si O O O O Si O O O O Si O Si O Si O Si O O O O O Si O Si Si Si O O Si Si O O O O O O Si O O O O O Si O Si Si O Si O O O O Hf O Hf Hf Hf O O O O O O Hf Hf Hf O O O Hf Hf Hf O O O O O Hf O O O O Hf Hf O O Hf O Hf O O O Hf Hf O O O Hf Hf O O Hf O Hf Hf O Hf O Hf O O O O O O O O O O O O Sc Sc O O Sc O O O Sc O", "tags": "0001110101000000110010010001101100011110110111111000000001011011000101102221221221121121121221121121222211112222121212121211112221221111111122221111111111", "positions_angstrom": [[7.484, 8.54, 6.396], [7.099, 0.85, 6.385], [1.597, 6.34, 6.054], [5.382, 3.932, 12.265], [9.549, 5.557, 10.297], [8.473, 10.035, 11.906], [4.735, 9.194, 9.063], [2.395, 8.912, 11.862], [6.748, 2.186, 5.518], [10.007, 8.846, 14.408], [2.865, 2.581, 6.521], [6.34, 3.605, 7.629], [8.898, 7.745, 6.443], [1.711, 3.65, 6.084], [1.023, 4.974, 6.696], [5.766, 0.5, 7.285], [2.406, 4.966, 12.742], [7.487, 5.641, 11.957], [5.43, 6.338, 6.16], [4.28, 2.982, 5.881], [6.301, 4.738, 9.936], [6.027, 9.98, 8.535], [9.657, 0.68, 8.215], [7.631, 2.963, 11.471], [5.428, 6.012, 7.775], [2.886, 7.628, 8.011], [1.308, 4.886, 8.298], [1.968, 4.686, 11.204], [1.531, 6.107, 10.552], [9.919, 5.189, 6.504], [6.876, 10.33, 9.918], [3.072, 7.545, 12.436], [6.574, 5.019, 8.412], [10.076, 2.051, 9.009], [5.82, 3.424, 6.088], [1.923, 1.638, 10.189], [8.258, 9.5, 10.387], [3.328, 2.429, 13.204], [2.729, 6.395, 13.471], [6.456, 7.503, 5.73], [4.456, 1.977, 10.643], [0.679, 3.707, 11.008], [7.07, 8.876, 7.944], [3.306, 10.11, 12.386], [6.746, 4.292, 11.423], [8.208, 7.868, 10.533], [10.209, 7.28, 14.007], [4.632, 2.481, 12.228], [8.7, 6.509, 11.306], [3.097, 2.569, 8.121], [2.08, 8.963, 5.925], [1.762, 10.338, 6.755], [2.645, 7.499, 6.406], [8.332, 1.097, 7.405], [2.472, 10.2, 8.199], [7.482, 9.965, 5.585], [10.321, 6.966, 8.454], [2.432, 8.724, 10.292], [4.007, 6.961, 5.717], [0.431, 5.821, 9.406], [5.521, 1.31, 13.004], [2.395, 1.121, 6.0], [9.39, 10.001, 9.318], [3.146, 4.041, 10.332], [0.201, 0.15, 7.085], [9.241, 6.435, 7.333], [7.943, 5.784, 8.025], [0.418, 2.186, 10.439], [3.154, 8.936, 8.933], [9.609, 6.891, 12.595], [3.197, 2.521, 9.735], [5.884, 4.93, 5.432], [5.999, 4.34, 20.368], [6.002, 7.84, 20.361], [8.527, 0.846, 20.562], [6.234, 1.008, 18.113], [8.524, 7.845, 20.559], [4.743, 0.84, 21.945], [3.397, 4.202, 17.977], [9.993, 4.342, 21.957], [3.273, 7.837, 20.552], [7.694, 10.204, 18.649], [10.309, 5.686, 17.755], [0.752, 0.853, 20.364], [3.84, 6.31, 14.607], [9.925, 2.43, 17.994], [4.744, 4.338, 21.951], [8.887, 2.256, 15.779], [3.741, 0.435, 14.086], [6.033, 2.592, 22.325], [0.928, 0.197, 17.504], [0.748, 4.34, 20.374], [9.993, 7.843, 21.946], [5.127, 7.571, 15.52], [9.355, 4.213, 18.583], [3.593, 2.586, 22.38], [2.538, 9.596, 18.846], [7.546, 2.736, 18.851], [0.784, 9.595, 22.308], [4.667, 10.537, 17.696], [2.161, 9.591, 20.841], [0.751, 7.839, 20.364], [3.277, 0.843, 20.555], [3.594, 9.588, 22.366], [2.521, 5.913, 18.687], [2.868, 0.876, 17.83], [6.477, 3.973, 17.543], [1.28, 6.752, 14.177], [8.843, 6.098, 22.379], [9.996, 0.844, 21.949], [6.004, 0.85, 20.366], [2.157, 2.59, 20.854], [0.856, 9.119, 12.239], [6.032, 9.591, 22.313], [7.02, 7.174, 15.765], [7.409, 6.093, 20.85], [10.354, 0.084, 13.129], [8.524, 4.343, 20.571], [6.833, 2.145, 16.453], [3.594, 6.093, 22.377], [8.513, 6.758, 16.972], [7.412, 9.595, 20.849], [2.308, 2.596, 18.715], [8.699, 1.305, 13.978], [9.649, 0.548, 18.463], [4.954, 5.104, 17.098], [4.742, 7.838, 21.94], [2.156, 6.087, 20.853], [8.846, 9.594, 22.377], [2.969, 7.817, 18.221], [0.783, 6.095, 22.325], [7.409, 2.594, 20.856], [4.631, 7.812, 17.339], [10.258, 1.388, 11.64], [9.414, 8.4, 17.47], [4.914, 2.74, 18.206], [1.678, 7.797, 16.694], [2.308, 4.273, 16.295], [1.454, 0.661, 14.162], [3.119, 1.435, 15.899], [8.845, 2.593, 22.384], [6.032, 6.092, 22.317], [0.785, 2.59, 22.328], [3.273, 4.339, 20.568], [1.076, 5.876, 16.255], [7.514, 1.264, 12.405], [4.658, 9.343, 14.811], [7.673, 5.653, 18.574], [1.893, 2.72, 14.832], [9.714, 6.433, 15.313], [10.553, 3.123, 15.14], [9.19, 0.428, 16.499], [10.684, 9.267, 16.318], [8.364, 4.215, 16.672]]}, "run_times": ["melt and quench of 2 cells with the learned potential PET-MAD, 64 runs (154 atoms): 1,883 to 4,346 s each on 4 vCPUs (AMD EPYC, Intel Xeon).", "r²SCAN relaxation, 128 runs (154 atoms): 101 to 874 s each on 16 vCPUs (AMD EPYC, Intel Xeon).", "HSE06 single point, 4 runs (154 atoms): 328 to 434 s each on 16 vCPUs (AMD EPYC)."]}